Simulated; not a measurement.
{"formula": "Ti3NbN4", "space_group": "Pm-3m", "property": "dilute substitutional solute", "of": {"solute": "Mo"}, "method": {"name": "r²SCAN supercell, relaxed in a fixed cell and corrected for its strain", "program": "dft", "known_error": "In pure non-magnetic metals, plain r²SCAN missed 22 measured heats of solution by 0.13 eV on average and up to 0.5, 32 changes of volume by 0.6 Å³ and up to 3.8, with transition metals' the worst, and 18 bindings with a vacancy by 0.07 eV and up to 0.2, and all three heats at saturation were 0.3 to 0.7 eV too high; no compound was checked."}, "notes": ["One atom of Mo took the place of one of Nb or Ti or N in a supercell of 72 atoms that repeats every 9.6 Å, and the atoms were relaxed in the fixed cell. Each of four unlike sites was calculated.", "No site between the atoms was calculated. Each relaxation kept its starting symmetry, so a lower form with less would have been missed. Zero-point motion and the entropy of vibrations are left out.", "An element's sites are numbered in the order in which the structure lists them."], "values": {"replaces": "Nb", "heat_of_solution_from_its_element_eV": 0.09, "chemical_potential_of_the_replaced_atom_for_that_heat_from_its_element_eV": -1.65, "heat_of_solution_at_saturation_eV": 0.15, "change_of_volume_Å3_per_solute_atom": -1.4}, "structure": {"cell": {"a": 4.285}, "sites": [["Ti", "3c", 0, 0.5, 0.5], ["Nb", "1a", 0, 0, 0], ["N", "1b", 0.5, 0.5, 0.5], ["N", "3d", 0.5, 0, 0]], "relaxed_in": "r²SCAN", "starting_structure": "an ordered model of a disordered alloy, made by putting other elements into a structure from the Materials Project or the Crystallography Open Database and relaxing it with the learned potential PET-OMat"}, "ground_state": {"method": "r²SCAN", "program": "dft", "energy_above_hull_meV_per_atom": 61, "magnetic_order": "none"}, "notes_on_the_results": {"notes": ["Its heat of solution on Nb is 0.09 eV, counted from bcc Mo (space group Im-3m). That is for the growth of the host that favours the solute most, with a chemical potential, counted from the element at 0 K, of −1.65 eV for Nb, in equilibrium with N₂ gas at 1000 K and 1 bar and solid TiN from the Materials Project. It would be 0.39 eV on Ti, 8.51 eV on N1 and 9.12 eV on N2, in the growth that favours each. So those differences aren't site preferences. In a growth in which the host is poorest in Nb, the Mo prefers the site of Nb to that of Ti by 0.31 eV. In a growth in which the host is poorest in Ti, the Mo prefers the site of Nb to that of Ti by 0.31 eV. In a growth in which the host is poorest in N, the Mo prefers the site of Nb to that of Ti by 0.31 eV. At saturation the heat on Nb is 0.15 eV, with chemical potentials, counted from the elements at 0 K, of −0.02 eV for Mo and −1.60 eV for Nb, in equilibrium with solid TiN from the Materials Project, solid Mo₅N₆ (structure by analogy) and solid NbMoN (structure by analogy). That heat depends on how stable solid Mo₅N₆ and solid NbMoN really are, for which only a predicted structure was used. The higher that is, the less dissolves. The host lies 61 meV per atom above its competing phases, which set the chemical potentials. Its own atoms' are on average that much higher, and one element's may be several times that, which would shift the heats.", "Relaxing moves the nearest atoms: 6 N by 0.02 Å outwards on average. By the cell's stress and the host's bulk modulus, each atom of Mo would shrink the crystal by 1.4 Å³, or 14% of a mean atom's volume. The Mo has next to no moment."]}, "run_times": {"this_property": ["Choice of a supercell: 3 s on 16 vCPUs (Intel Xeon).", "r²SCAN single point, 11 runs: from 18 s (8 atoms, 1,944 k-points) to 3.4 min (72 atoms, 6×6×6 k-mesh) on 16 vCPUs (AMD EPYC), summing to 12 min.", "r²SCAN relaxation in a fixed cell, 8 runs (72 atoms, 3×3×3 k-mesh): from 21 s (4 steps) to 74 s (8 steps) on 16 vCPUs (AMD EPYC), summing to 5.7 min.", "Together these used 4.8 vCPU-hours.", "Its runs, timed or not, include those on the perfect crystal, but not any shared ones behind its elements' energies and its competing phases."]}}